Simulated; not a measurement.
{"formula": "Gd3Lu5O12", "space_group": "P1", "property": "band gap and magnetic moments under pressure", "method": {"name": "r²SCAN, from cells of slightly less and more volume with the shape and atoms relaxed, at 0 K", "program": "dft", "known_error": "In our tests of r²SCAN on nine mostly stiff crystals without moments, the gap's dE/d ln V was on average 1.0 eV from the measured one and its dE/dP 7 meV per GPa, though a soft crystal's error per GPa can be many times that, and those tests say nothing of a magnet's slopes."}, "notes": ["The remaining notes are on the crystal's structure and ground state.", "The gap in r²SCAN is typically 20 to 30% too narrow, by our tests.", "r²SCAN can choose the wrong magnetic order, or give one to a crystal that really has none."], "caution": "The crystal's structure or ground state is in some doubt; see the notes after the results.", "structure": {"cell": {"a": 9.098, "b": 9.115, "c": 9.116, "alpha": 109.52, "beta": 109.33, "gamma": 109.41}, "sites": [["Gd", "1a", 0, 0, 0], ["Gd", "1a", 0.0313, 0.7494, 0.2179], ["Gd", "1a", 0.2206, 0.9673, 0.6893], ["Gd", "1a", 0.2862, 0.4665, 0.2518], ["Gd", "1a", 0.5037, 0.9358, 0.4342], ["Gd", "1a", 0.7815, 0.4645, 0.7474], ["Lu", "1a", 0.0011, 0.4966, 0.5013], ["Lu", "1a", 0.2484, 0.2198, 0.4715], ["Lu", "1a", 0.2532, 0.7133, 0.9652], ["Lu", "1a", 0.4674, 0.6823, 0.7198], ["Lu", "1a", 0.5001, 0.4344, 0.9355], ["Lu", "1a", 0.5384, 0.2518, 0.2183], ["Lu", "1a", 0.716, 0.9679, 0.1826], ["Lu", "1a", 0.7508, 0.2173, 0.9698], ["Lu", "1a", 0.752, 0.7155, 0.4651], ["Lu", "1a", 0.9672, 0.1825, 0.7156], ["O", "1a", 0.0183, 0.2596, 0.995], ["O", "1a", 0.0181, 0.748, 0.9544], ["O", "1a", 0.0257, 0.4424, 0.7257], ["O", "1a", 0.2074, 0.4446, 0.4617], ["O", "1a", 0.2205, 0.2338, 0.7126], ["O", "1a", 0.2423, 0.6753, 0.1914], ["O", "1a", 0.2627, 0.7529, 0.7403], ["O", "1a", 0.2912, 0.2068, 0.237], ["O", "1a", 0.2944, 0.9968, 0.4805], ["O", "1a", 0.479, 0.9873, 0.1967], ["O", "1a", 0.4859, 0.1791, 0.9426], ["O", "1a", 0.4931, 0.6846, 0.9814], ["O", "1a", 0.5153, 0.4553, 0.696], ["O", "1a", 0.5196, 0.4908, 0.1973], ["O", "1a", 0.5303, 0.7273, 0.5177], ["O", "1a", 0.7104, 0.9461, 0.9248], ["O", "1a", 0.7131, 0.1831, 0.7032], ["O", "1a", 0.7398, 0.4769, 0.4938], ["O", "1a", 0.7667, 0.9564, 0.4331], ["O", "1a", 0.776, 0.4831, 0.0091], ["O", "1a", 0.7975, 0.2502, 0.2403], ["O", "1a", 0.9786, 0.6995, 0.4275], ["O", "1a", 0.979, 0.9849, 0.2443], ["O", "1a", 0.9814, 0.9431, 0.7308]], "relaxed_in": "r²SCAN", "starting_structure": "a guess, made by putting other elements into another crystal's structure, and relaxing or resizing it with learned potentials"}, "values": {"gap_slope_with_pressure_meV_per_GPa": 8.8, "gap_slope_with_log_volume_eV": -1.36, "least_direct_gap_slope_with_log_volume_eV": -1.53, "log_moment_slope_with_log_volume": 0.02, "hydrostatic_bulk_modulus_GPa": 154}, "ground_state": {"method": "r²SCAN", "program": "dft", "energy_above_hull_meV_per_atom": 9, "band_gap_eV": 3.86, "magnetic_order": "ferrimagnetic", "kind_of_order_is_decided_in_this_method": false}, "notes_on_the_results": {"notes": ["With 2% less and more volume (steps of 0.02 in ln V), and the shape and atoms relaxed, in the same magnetic order, the pressure changes by +3.21 and −2.94 GPa, which is a bulk modulus of 154 GPa. Each 1% of volume changes a by 0.33%, b by 0.33% and c by 0.33%, and the angles too.", "The r²SCAN gap changes by +25 meV when squeezed and by −29 meV when stretched, so dE/d ln V is −1.36 eV and dE/dP is 8.8 meV per GPa.", "The least direct gap changes by +29 meV when squeezed and by −33 meV when stretched, so its dE/d ln V is −1.53 eV and its dE/dP is 10.0 meV per GPa.", "The integral of the spin density's size, which is 1.06 μB per atom, changes by −0.04% when squeezed and by +0.04% when stretched, so d ln m/d ln V is 0.02. The net moment doesn't change.", "The remaining notes are on the crystal's structure and ground state.", "The magnetic order is undecided, since the lowest states are too close to rank with confidence.", "The gap depends on the order: in r²SCAN and on the same k-points, another state, with opposed spins and no net moment, has a gap that is 0.05 eV wider."]}, "run_times": {"this_property": ["r²SCAN relaxation in a fixed cell, 9 runs (40 atoms, 4×4×4 k-mesh, spin-polarised): from 4.1 min (3 steps) to 6.8 min (4 steps) on 16 vCPUs (AMD EPYC), summing to 48 min.", "r²SCAN single point with band energies, 3 runs (40 atoms, 4×4×4 k-mesh, bands at 52 k-points, spin-polarised): 3.1 to 3.4 min each on 16 vCPUs (AMD EPYC), summing to 9.7 min.", "Together these used 15 vCPU-hours."]}}